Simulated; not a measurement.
{"formula": "Y2PdS", "space_group": "Cmcm", "property": "optical response and colour of a metal", "method": {"name": "r²SCAN", "program": "dft", "known_error": "In our tests on 21 metals, its reflectance near 633 nm missed the measured one by 4 percentage points in the median, but by 19 to 28 in copper, TiN and AuAl₂, and in an earlier test by 38 in VN."}, "notes": ["The spectrum is that of independent particles, without local fields or spin–orbit coupling. The free electrons' damping isn't calculated, but taken as 0.1 eV. The transitions between bands are smeared by 0.1 eV, and their lifetimes, which would smooth peaks and dips, are left out.", "A reflectance is a flat surface's at normal incidence, and the colour is that of its mirror reflection in daylight. They and ε are means over polarisations. The film is free-standing and has that mean ε, and the sunlight is AM1.5G. The sphere is far smaller than the wavelength, and a value for a range is a mean over photon energy. The dip is the lowest clear local minimum from 390 to 750 nm, and its place is only rough.", "The lowest plasmon is taken as the first energy at which ε₁ rises through zero with an ε₂ under 2, or under 5 if that zero is sharp. The strongest peak of energy loss can lie far higher. Over 8 eV ε₁ often grazes zero, so the plasmon can be many eV wide, and another zero could have counted. Its energy hasn't been tested against measurement."], "structure": {"cell": {"a": 3.82, "b": 22.737, "c": 4.053}, "sites": [["Y", "4c", 0, 0.0692, 0.25], ["Y", "4c", 0, 0.3133, 0.25], ["Pd", "4c", 0, 0.4542, 0.25], ["S", "4c", 0, 0.1925, 0.25]], "relaxed_in": "r²SCAN", "starting_structure": "a calculated one from the Alexandria database"}, "values": {"unscreened_plasma_energy_of_free_electrons_eV": 3.64, "least_unscreened_plasma_energy_over_polarisations_eV": 1.74, "polarisation_of_plasmon_and_onset": "along a", "lowest_plasmon_eV": 12.31, "interband_onset_eV": null, "reflectance_percent": {"450 nm": 28, "550 nm": 46, "633 nm": 47, "650 nm": 47}, "permittivity_at_633_nm": {"ε1": -0.82, "ε2": 12}, "dip_in_reflectance": {"wavelength_nm": 470, "reflectance_percent": 27}, "interband_ε2": {"0.5 eV": 43, "0.75 eV": 32, "1 eV": 18, "1.25 eV": 11, "1.5 eV": 11, "2 eV": 12, "3 eV": 7.7, "5 eV": 5.9}, "plasmonic_quality_−ε1/ε2_at_633_nm": 0.07, "colour_CIELAB": {"L*": 73, "a*": -2, "b*": 20, "C*": 20}, "sunlight_absorbed_by_an_opaque_piece_percent": 49, "daylight_through_a_10_nm_film_percent": 44, "width_of_hyperbolic_range_eV": 0.0, "absorption_of_a_small_sphere_in_water_um2_per_um3": {"400 to 700 nm": 25, "700 to 1350 nm": 9.5}, "mean_interband_ε2_from_800_to_2500_nm": 21}, "ground_state": {"method": "r²SCAN", "program": "dft", "energy_above_hull_meV_per_atom": 0, "magnetic_order": "none"}, "notes_on_the_results": {"notes": ["The free electrons' plasma energy is 3.64 eV (4.3 along a, 1.7 along b and 4.3 along c). The plasmon is given for light polarised along a, where the crystal conducts best. That polarisation's ε₁ first rises through zero at 2.53 eV, but with an ε₂ of 5.1 that is too damped to count as a plasmon. The lowest zero that is sharp, or has little loss, is the plasmon at 12.31 eV.", "Up to 8 eV, the mean ε₂ of the transitions between bands has local peaks of 13 at 1.7 eV, 8.0 at 3.1 eV and 7.4 at 4.5 eV. For light polarised along a, the ε₂ of the transitions between bands is already over 1 at 0.3 eV, the lowest energy that is looked at, so no onset is given. A clear window, in which it stays under 1 just above the plasmon, is looked for only where the plasmon lies under 5 eV.", "At 633 nm, by axis, ε is −2.0 + 9.7i along a, −1.4 + 15i along b and 0.94 + 12i along c. Depending on the polarisation, it reflects 47% along a, 51% along b and 44% along c, a contrast of 7 points.", "Between 0.5 and 5 eV, a small sphere of it in water absorbs with its most prominent peak at 2.48 eV, where its cross-section for each volume is 36 μm² per μm³ and ε is −2.1 + 6.0i for the polarisation that absorbs most. By 5 eV that cross-section has risen further, to 52. The sphere's plasmon needs ε₁ near −3.5 and a small ε₂.", "From 1.07 eV to 2.05 eV, ε₁ is negative for one polarisation and positive for another, and that is the widest of several such stretches. But to count as hyperbolic it has to be larger in size than ε₂ in both, and no such range is 0.05 eV wide. Within that stretch it comes nearest at 1.32 eV, where ε is −8.8 + 7.8i along a, 4.9 + 16i along b and −9.0 + 7.8i along c."]}, "run_times": {"this_property": ["r²SCAN single point with independent-particle optics (8 atoms, 432 k-points, 128 bands, k·p interpolation between the k-points): 1.9 min on 4 vCPUs (AMD EPYC)."]}}